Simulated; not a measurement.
{"material": "amorphous Ge₂₈Se₄₉Te₂₃", "nominal_atomic_percent": {"Ge": 28.0, "Se": 49.0, "Te": 23.0}, "how_its_cells_were_made": "A learned potential (a NEP) cooled 6 melts of about 100 atoms (starting temperature 1200 K) at 0.7 K/ps, under 0.3 GPa, and another, PET-MAD, annealed them. VASP, in r²SCAN+rVV10 without spin, then relaxed each glass's atoms and volume at 0 K. The melts were cooled under a load, which was chosen to bring six trial glasses near their measured densities. So fast a quench leaves more disorder than a real glass has, and the composition may really crystallise or unmix.", "cell": "Number 6 of 6. One cell's values scatter about the glass's.", "atoms_in_the_cell": {"Ge": 28, "Se": 49, "Te": 23}, "structure": {"method": "A learned potential's quench, last relaxed in r²SCAN+rVV10 by our DFT code.", "cubic_cell_side_angstrom": 14.698, "positions_angstrom": {"Ge": [[13.65, 4.06, 1.8], [6.14, 2.99, 8.57], [5.94, 5.08, 5.17], [11.6, 12.34, 10.97], [7.21, 4.82, 1.7], [12.85, 0.18, 6.43], [12.57, 7.62, 2.99], [3.62, 13.19, 11.33], [1.48, 6.92, 5.97], [0.02, 12.28, 12.79], [0.98, 1.2, 6.7], [12.08, 6.02, 9.0], [6.29, 4.37, 11.82], [10.37, 9.06, 9.8], [1.59, 9.02, 12.14], [10.56, 9.44, 1.63], [11.54, 12.7, 14.6], [3.52, 0.68, 9.11], [1.62, 8.82, 3.21], [5.59, 4.01, 0.06], [0.89, 6.6, 9.29], [6.7, 11.75, 6.52], [9.47, 3.77, 10.2], [3.59, 5.54, 2.57], [9.6, 13.86, 6.87], [4.54, 9.79, 11.44], [4.24, 12.78, 3.84], [7.27, 9.13, 9.29]], "Se": [[8.1, 5.61, 10.92], [5.63, 11.89, 11.52], [2.91, 8.78, 5.15], [14.09, 9.09, 4.07], [1.76, 6.87, 1.79], [10.54, 8.53, 3.83], [13.71, 2.37, 6.13], [4.29, 0.78, 11.35], [11.33, 0.05, 8.25], [8.06, 12.69, 8.25], [8.04, 1.96, 9.58], [10.0, 13.98, 11.0], [3.57, 3.55, 1.26], [4.57, 12.8, 6.18], [2.74, 13.11, 9.15], [5.02, 5.75, 13.26], [11.15, 11.69, 2.02], [12.27, 8.07, 0.67], [8.42, 9.24, 0.65], [2.02, 10.7, 1.78], [0.14, 13.71, 7.06], [11.22, 11.02, 12.97], [12.78, 5.37, 3.65], [11.42, 7.21, 10.95], [14.08, 4.77, 9.18], [2.5, 10.05, 10.21], [0.85, 3.42, 3.05], [9.05, 8.21, 8.0], [12.12, 14.01, 4.35], [13.8, 13.42, 14.69], [5.72, 7.9, 10.63], [14.26, 9.94, 12.87], [11.94, 10.72, 9.22], [2.26, 12.86, 13.28], [5.69, 9.95, 7.75], [13.87, 13.23, 10.79], [8.61, 10.11, 11.02], [10.6, 4.35, 8.2], [5.24, 1.1, 7.46], [12.29, 2.14, 1.34], [6.85, 4.92, 7.32], [2.59, 1.1, 4.9], [7.07, 3.57, 3.72], [3.56, 4.89, 4.88], [0.96, 6.79, 11.65], [6.73, 2.54, 13.28], [4.65, 3.88, 10.19], [1.77, 2.22, 8.7], [0.03, 8.37, 7.81]], "Te": [[3.62, 9.09, 13.76], [5.19, 0.3, 2.86], [10.54, 2.73, 3.15], [1.64, 12.36, 3.71], [5.43, 10.78, 2.75], [7.81, 12.78, 0.3], [12.35, 1.33, 11.94], [5.5, 14.23, 0.28], [8.4, 1.02, 5.55], [5.82, 7.09, 2.12], [6.62, 7.53, 4.69], [3.1, 6.44, 8.07], [10.66, 3.41, 12.44], [9.8, 0.03, 14.46], [0.01, 2.6, 13.18], [0.96, 0.81, 2.97], [12.38, 7.68, 7.02], [8.77, 7.21, 13.84], [10.88, 12.09, 5.47], [7.8, 11.5, 4.13], [14.02, 5.04, 14.11], [9.62, 5.28, 1.02], [9.02, 0.42, 2.78]]}}, "density": {"method": "The volume that VASP's r²SCAN+rVV10 gave after the learned potential's quench.", "known_error": "It was about 4% under the measured density in 32 chalcogenide glasses and films.", "g_per_cm3": 4.62}, "thermal_conductivity": {"method": "Calculated by the harmonic theory of Allen and Feldman, in r²SCAN+rVV10 without spin, by our plane-wave PAW DFT code. That relaxed the cell's atoms again at its volume, to 0.003 eV/Å, and found its force constants by perturbation theory, at 300 eV and Γ. They were interpolated to 4×4×4 wavevectors, with the long-ranged forces of the Born charges. A mode's diffusivity sums its couplings to the others by the heat flux, and we gave that sum's delta function a Gaussian's standard deviation of 0.36 meV, which is four spacings of the lower half of the modes. The modes have Bose–Einstein statistics, and the structure is frozen at every temperature. Anharmonicity, the long free paths of sound waves, any electrons' heat and a film's interfaces are left out.", "known_error": "It usually reads low, and it failed its check on changes. For about 35 chalcogenide glasses and films at room temperature, it gave a median of about 0.75 of the measured value, and 0.6 to 1.15 for eight in ten. Most bulk selenides read about 0.7, as did Ge₂Sb₂Te₅, the best-measured film, while one laboratory's films and two Te-rich glasses mostly read high. It followed the changes among bulk Ge–Ga–Se glasses, but among like tellurides it did worse than assuming none. Other temperatures are unchecked, and many such glasses soften or crystallise below 600 K.", "at_300_k_w_per_m_k": 0.134, "along_x_y_and_z_at_300_k_w_per_m_k": [0.153, 0.122, 0.128], "by_temperature_w_per_m_k": {"100 K": 0.121, "150 K": 0.129, "200 K": 0.132, "250 K": 0.134, "300 K": 0.134, "400 K": 0.136, "500 K": 0.136, "600 K": 0.136}}, "dielectric_response": {"method": "Perturbation theory in r²SCAN+rVV10 by our DFT code, on one shifted k-point, with the ions' part from the harmonic modes at Γ. One soft mode can dominate that part in a cell.", "known_error": "These weren't checked against measurements, and defect levels in a quenched cell's gap can inflate them. In 99 chalcogenide cells the electronic constant was a median 6% above that of a method in VASP, and the static one 9%. In this cell, the program warned that the k-points may be too few for this response.", "electronic_dielectric_constant": 8.11, "static_dielectric_constant": 12.3, "mean_born_charges_e": {"Ge": 2.43, "Se": -1.36, "Te": -0.07}}, "run_times": ["r²SCAN+rVV10 relaxation, perturbation theory with a field and Allen–Feldman sums in our DFT code (100 atoms): 1,106 s on 16 vCPUs (AMD EPYC)."]}